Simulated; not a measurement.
{"formula": "Na3Tl2InO6", "space_group": "C2/m", "property": "band gap", "method": {"name": "HSE06, without phonons or spin–orbit coupling, but for the values that name the coupling", "program": "dft", "known_error": "In our tests on 31 oxides and halides of Zn, Cd, Ga, In, Ge, Sn or Sb, HSE06's gap was nearly always narrower than the measured one, by 0.55 eV on average."}, "notes": ["The change that spin–orbit coupling makes to the gap is from HSE06 made self-consistent with it.", "Coordinates of k are in the reciprocal axes of the conventional cell."], "structure": {"cell": {"a": 5.762, "b": 9.973, "c": 5.793, "beta": 109.44}, "sites": [["Na", "2a", 0, 0, 0], ["Na", "4g", 0, 0.3327, 0], ["Tl", "4h", 0, 0.1667, 0.5], ["In", "2d", 0, 0.5, 0.5], ["O", "4i", 0.2524, 0, 0.7205], ["O", "8j", 0.2346, 0.3392, 0.7224]], "relaxed_in": "r²SCAN", "starting_structure": "a calculated one from the Alexandria database"}, "values": {"band_gap_eV": 2.23, "gap_type": "indirect", "valence_top_at": "zone-boundary point k = (0, 0, 0.5)", "conduction_bottom_at": "Γ", "least_direct_gap_eV": 2.32, "least_direct_gap_at": "Γ", "band_gap_with_spin_orbit_eV": 2.2, "least_direct_gap_with_spin_orbit_eV": 2.29}, "ground_state": {"method": "r²SCAN", "program": "dft", "energy_above_hull_meV_per_atom": 3, "band_gap_eV": 1.4, "band_gap_with_spin_orbit_eV": 1.37, "magnetic_order": "none"}, "run_times": {"this_property": ["HSE06 single point with band energies, 2 runs (12 atoms): 11 s (96 k-points, bands at 5 k-points) and 11 s (3×3×3 k-mesh, bands at 1 k-point) on 16 vCPUs.", "HSE06+SOC single point with band energies (12 atoms, 3×3×3 k-mesh, bands at 1 k-point): 2.1 min on 16 vCPUs (Intel Xeon).", "Together these used 39 vCPU-minutes."]}}